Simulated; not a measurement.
{"material": "amorphous SiO₂/largely crystalline HfO₂ with an oxide layer of 75% Ge and 25% Be", "family": "dipole layers between amorphous silica and largely crystalline hafnia", "design": {"dopant": "Ge", "codopant": "Be", "share": 25}, "added_cations_1e14_per_cm2": {"Be": 1.81, "Ge": 5.44}, "method": "Learned potentials made this structure. NEP89 quenched the two films, and PET-MAD relaxed them, and then, with every mass set to 25 u, melted the middle of the stack at 5000 K, held it at 3200 K for 4.5 ps, cooled it to 1400 K in 9 ps and then to 100 K, and relaxed it. r²SCAN at 500 eV (PAW, Γ point, dipole correction) then relaxed it for up to 12 steps, towards 0.12 eV/Å. Atoms tagged 0 stayed where the potentials put them, and those tagged 2 moved as one body. The undoped stacks' and crystalline oxides' values were calculated beforehand in the DFT code, with the same PAW files. A threshold shift is the vacuum step of a blank, which is the same stack with a layer of HfO₂, less this stack's.", "check_against_measurements": "This method missed its check: for six elements, differences between mean shifts were 0.32 V off, where 0.25 was allowed and predicting no change gives 0.44. That supports a large change's direction, and not its size. The other quantities are unchecked. No measured shift was compared for Be. No measured shift was compared for Ge.", "limits": "There is no silicon channel, gate metal or fixed charge, and the layer was put at the interface by hand. The potentials have no explicit long-range electrostatics. PET-MAD's energies favour large dipoles more than r²SCAN's do, so it probably exaggerates differences between layers. The slab's free faces can set its gap. The melt's height is fixed by an assumed volume for each oxide, which the added thickness mostly repeats.", "note": "This is one small glass. Its step scatters from glass to glass by 0.6 to 1.2 V, depending on the layer, so only the mean of many is a prediction. A state's shares are as the DFT code divides it among the atoms, and another division would give other shares.", "zero_of_the_shifts": "The blank only adds HfO₂ to HfO₂, which should shift nothing, yet its vacuum step lies 0.26 ± 0.05 V from that of the stack with no layer, for an unknown cause. So the zero of these shifts is unsure by about that much, and those from the blank were mostly more negative than the measured ones. This layer's mean shift is negative from the blank and positive from the stack with no layer, so the calculation doesn't show which way it moves a threshold.", "threshold_shift_of_all_cells_V": {"mean": -0.013, "standard_error": 0.083, "cells": 125, "mean_from_the_stack_with_no_layer": 0.26}, "r2SCAN": {"vacuum_step_hafnia_less_silica_eV": -1.902, "slab_gap_eV": 3.753, "highest_filled_state_shares": {"O": 0.95, "Si": 0.0, "Hf": 0.04, "Ge": 0.0, "Be": 0.0}, "lowest_empty_state_shares": {"O": 0.39, "Si": 0.0, "Hf": 0.59, "Ge": 0.02, "Be": 0.0}, "threshold_shift_V": 0.08, "largest_force_left_eV_per_angstrom": 0.046, "dopants": {"Be": {"effective_coordination_number": 3.13, "oxygen_bond_angstrom": 1.587, "share_of_its_oxygens_on_Si": 0.5, "share_of_its_oxygens_on_Hf": 0.5}, "Ge": {"effective_coordination_number": 4.27, "oxygen_bond_angstrom": 1.784, "share_of_its_oxygens_on_Si": 0.35, "share_of_its_oxygens_on_Hf": 0.69}}, "Si_O_Si_bridges": 41, "oxygens_on_one_Si": 14, "O_O_bonds": 0}, "structure_from_the_learned_potentials": {"cell_angstrom": [10.5, 10.5, 28.0], "elements": "O O Si O O O O O O Si Si Si Si O O Si O Si O O O Si Si O O Si O O Si O O O O Si O Si Si O O Si O O O O O O O O Si O O O Si O O O O Si Si Si Si O Si Si O O O O O Si O O Hf O O Hf O Hf Hf O O O Hf Hf O O Hf O Hf O Hf O O O Hf O Hf O O O O O Hf O O O O O O O O O O O O O O O O Hf O O Hf Hf O O O Hf O O Hf Hf O O O Hf O O Hf Hf O Hf Hf Hf O O Ge O Ge Be Be Ge O O Ge O O O Ge O O O O Ge O O", "tags": "1100100101001000111011101110101010011110011010010110010101100001001110102121212121212111222222121111122122221112111121111112112222112222122121221111111111111111111111", "positions_angstrom": [[1.266, 2.425, 10.131], [4.388, 8.372, 9.615], [0.344, 5.976, 5.931], [9.718, 9.804, 5.12], [3.505, 3.767, 10.059], [4.152, 6.838, 7.618], [7.251, 0.693, 5.004], [9.013, 4.636, 11.106], [0.529, 8.757, 7.239], [6.512, 1.209, 10.592], [0.458, 9.596, 8.611], [3.5, 6.407, 6.191], [6.052, 5.906, 12.144], [6.832, 5.11, 6.482], [0.654, 3.058, 7.663], [5.507, 4.121, 6.35], [6.892, 0.021, 9.504], [9.466, 8.536, 10.829], [7.87, 5.569, 8.836], [6.113, 8.684, 7.624], [2.911, 2.101, 12.139], [4.286, 2.801, 8.966], [8.433, 5.874, 10.3], [4.323, 5.068, 5.734], [0.253, 8.762, 11.797], [1.758, 8.967, 11.244], [3.309, 8.366, 19.069], [5.189, 3.599, 7.858], [1.424, 1.988, 8.571], [5.562, 2.706, 5.478], [7.134, 6.449, 11.062], [8.28, 10.356, 7.208], [6.233, 0.695, 12.206], [6.818, 10.139, 7.891], [4.544, 0.043, 5.088], [2.371, 3.184, 11.062], [6.962, 0.713, 13.673], [5.279, 8.802, 11.849], [9.6, 9.427, 9.483], [5.759, 1.071, 5.641], [3.595, 9.379, 7.238], [1.335, 5.218, 14.469], [3.038, 1.977, 8.252], [9.48, 6.137, 6.861], [4.656, 6.241, 11.437], [8.721, 3.647, 7.212], [3.735, 7.748, 5.229], [1.664, 9.24, 9.641], [0.486, 8.895, 5.604], [8.264, 1.71, 13.561], [9.55, 7.022, 10.285], [1.92, 6.02, 6.409], [4.563, 8.34, 8.042], [7.446, 9.663, 13.993], [1.916, 9.595, 5.16], [5.173, 1.846, 9.926], [0.292, 7.362, 5.035], [4.263, 7.77, 11.102], [1.015, 4.012, 13.483], [8.717, 0.44, 5.736], [3.476, 9.358, 5.61], [0.119, 4.393, 5.453], [10.071, 3.192, 6.447], [2.304, 0.852, 12.97], [9.642, 1.796, 5.734], [0.574, 0.648, 8.235], [2.695, 7.689, 11.476], [2.61, 10.084, 12.038], [1.304, 2.674, 14.447], [8.234, 5.179, 7.349], [7.617, 2.323, 10.896], [5.866, 0.78, 7.238], [6.591, 5.83, 21.469], [4.796, 6.173, 17.719], [4.842, 6.944, 21.178], [4.904, 9.529, 18.812], [6.59, 4.458, 22.941], [4.773, 4.523, 18.851], [1.344, 3.167, 22.569], [9.264, 7.426, 15.145], [3.093, 4.458, 22.94], [3.099, 3.148, 18.818], [8.343, 8.417, 22.565], [6.517, 1.507, 17.103], [1.345, 9.672, 20.982], [6.722, 5.358, 19.3], [8.626, 4.226, 18.762], [5.693, 3.147, 17.812], [3.091, 5.83, 21.467], [3.092, 9.708, 22.941], [10.092, 0.584, 21.465], [10.092, 4.46, 22.942], [3.093, 2.017, 22.996], [6.593, 7.267, 22.994], [10.187, 1.74, 17.521], [1.344, 4.422, 20.985], [4.742, 7.671, 15.503], [2.956, 0.357, 19.251], [6.69, 6.863, 15.833], [6.214, 4.37, 12.482], [1.108, 7.483, 18.453], [8.341, 4.422, 20.986], [8.343, 3.166, 22.569], [6.595, 8.349, 19.416], [10.092, 2.019, 22.993], [3.092, 7.266, 22.992], [4.842, 1.695, 21.179], [10.092, 7.27, 22.993], [6.544, 0.492, 19.147], [4.574, 0.711, 17.347], [8.122, 8.894, 11.616], [8.341, 9.672, 20.981], [8.239, 2.508, 17.653], [10.047, 0.098, 19.245], [5.605, 8.646, 17.192], [0.133, 3.642, 17.135], [8.342, 6.946, 21.177], [10.101, 5.473, 19.33], [8.009, 0.024, 17.035], [9.273, 9.201, 16.032], [3.051, 7.916, 16.518], [3.374, 3.34, 15.764], [8.043, 3.587, 12.428], [6.592, 0.581, 21.468], [9.809, 0.986, 15.538], [2.963, 5.637, 19.378], [10.092, 9.71, 22.935], [1.344, 8.417, 22.565], [4.842, 9.668, 20.984], [1.344, 1.698, 21.178], [8.139, 9.655, 18.925], [1.183, 4.341, 18.762], [4.843, 4.42, 20.983], [6.593, 2.017, 22.995], [6.593, 9.708, 22.94], [4.843, 8.414, 22.567], [0.357, 9.683, 17.039], [8.342, 1.698, 21.177], [3.092, 0.581, 21.469], [6.771, 6.957, 17.875], [1.342, 6.947, 21.176], [1.325, 9.332, 18.798], [10.091, 5.832, 21.469], [4.843, 3.166, 22.567], [3.99, 5.954, 14.785], [2.172, 5.41, 17.12], [6.783, 8.585, 12.686], [8.568, 8.155, 17.68], [10.156, 1.735, 14.023], [4.508, 0.243, 14.715], [2.462, 2.14, 15.39], [2.803, 6.942, 17.974], [8.239, 4.772, 14.25], [8.226, 5.457, 17.16], [2.786, 4.961, 15.5], [1.698, 4.289, 12.046], [0.654, 0.686, 13.055], [3.1, 0.9, 14.428], [3.186, 1.618, 17.99], [1.829, 1.494, 16.912], [5.99, 1.143, 14.956], [10.257, 2.826, 19.328], [6.406, 6.992, 13.37], [8.215, 6.019, 15.395], [10.042, 3.332, 13.143], [4.733, 9.295, 14.475]]}, "structure_after_r2SCAN": {"cell_angstrom": [10.5, 10.5, 28.0], "elements": "O O Si O O O O O O Si Si Si Si O O Si O Si O O O Si Si O O Si O O Si O O O O Si O Si Si O O Si O O O O O O O O Si O O O Si O O O O Si Si Si Si O Si Si O O O O O Si O O Hf O O Hf O Hf Hf O O O Hf Hf O O Hf O Hf O Hf O O O Hf O Hf O O O O O Hf O O O O O O O O O O O O O O O O Hf O O Hf Hf O O O Hf O O Hf Hf O O O Hf O O Hf Hf O Hf Hf Hf O O Ge O Ge Be Be Ge O O Ge O O O Ge O O O O Ge O O", "tags": "1100100101001000111011101110101010011110011010010110010101100001001110102121212121212111222222121111122122221112111121111112112222112222122121221111111111111111111111", "positions_angstrom": [[1.277, 2.394, 10.12], [4.373, 8.381, 9.609], [0.344, 5.976, 5.931], [9.718, 9.804, 5.12], [3.52, 3.742, 10.044], [4.152, 6.838, 7.618], [7.251, 0.693, 5.004], [9.028, 4.579, 11.065], [0.529, 8.757, 7.239], [6.498, 1.161, 10.561], [0.458, 9.596, 8.611], [3.5, 6.407, 6.191], [6.05, 5.835, 12.101], [6.832, 5.11, 6.482], [0.654, 3.058, 7.663], [5.507, 4.121, 6.35], [6.886, -0.031, 9.502], [9.49, 8.497, 10.814], [7.86, 5.56, 8.835], [6.113, 8.684, 7.624], [2.947, 2.054, 12.103], [4.288, 2.779, 8.945], [8.456, 5.84, 10.29], [4.323, 5.068, 5.734], [0.284, 8.702, 11.774], [1.781, 8.906, 11.208], [3.267, 8.26, 18.951], [5.189, 3.599, 7.858], [1.428, 1.982, 8.556], [5.562, 2.706, 5.478], [7.178, 6.411, 11.085], [8.28, 10.356, 7.208], [6.216, 0.638, 12.166], [6.818, 10.139, 7.891], [4.544, 0.043, 5.088], [2.392, 3.144, 11.038], [6.959, 0.635, 13.616], [5.301, 8.734, 11.824], [9.605, 9.41, 9.484], [5.759, 1.071, 5.641], [3.595, 9.379, 7.238], [1.322, 5.128, 14.439], [3.038, 1.968, 8.226], [9.48, 6.137, 6.861], [4.682, 6.184, 11.349], [8.721, 3.647, 7.212], [3.735, 7.748, 5.229], [1.67, 9.195, 9.613], [0.486, 8.895, 5.604], [8.264, 1.621, 13.487], [9.57, 6.986, 10.268], [1.92, 6.02, 6.409], [4.563, 8.34, 8.042], [7.455, 9.59, 13.961], [1.916, 9.595, 5.16], [5.169, 1.809, 9.895], [0.292, 7.362, 5.035], [4.275, 7.72, 11.068], [0.999, 3.937, 13.436], [8.717, 0.44, 5.736], [3.476, 9.358, 5.61], [0.119, 4.393, 5.453], [10.071, 3.192, 6.447], [2.317, 0.793, 12.896], [9.642, 1.796, 5.734], [0.574, 0.648, 8.235], [2.712, 7.626, 11.457], [2.647, 10.03, 11.974], [1.288, 2.579, 14.379], [8.234, 5.179, 7.349], [7.631, 2.249, 10.842], [5.866, 0.78, 7.238], [6.532, 5.705, 21.365], [4.76, 6.061, 17.621], [4.783, 6.819, 21.074], [4.854, 9.422, 18.708], [6.531, 4.332, 22.837], [4.72, 4.419, 18.75], [1.285, 3.042, 22.465], [9.218, 7.312, 15.056], [3.034, 4.332, 22.836], [3.054, 3.033, 18.717], [8.284, 8.292, 22.461], [6.504, 1.411, 17.025], [1.286, 9.547, 20.878], [6.666, 5.256, 19.22], [8.564, 4.102, 18.675], [5.692, 3.028, 17.798], [3.032, 5.705, 21.362], [3.033, 9.582, 22.837], [10.033, 0.459, 21.361], [10.033, 4.335, 22.838], [3.033, 1.892, 22.892], [6.533, 7.141, 22.89], [10.162, 1.617, 17.414], [1.285, 4.296, 20.881], [4.72, 7.561, 15.403], [2.918, 0.253, 19.146], [6.66, 6.756, 15.769], [6.218, 4.295, 12.409], [1.061, 7.385, 18.348], [8.281, 4.297, 20.882], [8.284, 3.041, 22.465], [6.544, 8.256, 19.321], [10.033, 1.893, 22.889], [3.032, 7.141, 22.888], [4.783, 1.57, 21.074], [10.033, 7.144, 22.889], [6.504, 0.394, 19.049], [4.547, 0.61, 17.238], [8.153, 8.842, 11.621], [8.282, 9.546, 20.877], [8.225, 2.408, 17.524], [9.995, -0.001, 19.154], [5.547, 8.522, 17.105], [0.163, 3.499, 17.016], [8.283, 6.821, 21.073], [10.038, 5.358, 19.222], [7.968, -0.079, 16.932], [9.224, 9.096, 15.917], [3.007, 7.794, 16.396], [3.359, 3.214, 15.722], [8.042, 3.511, 12.356], [6.533, 0.456, 21.364], [9.797, 0.882, 15.436], [2.909, 5.538, 19.285], [10.032, 9.585, 22.831], [1.284, 8.292, 22.461], [4.783, 9.543, 20.88], [1.285, 1.573, 21.074], [8.093, 9.55, 18.816], [1.13, 4.236, 18.652], [4.784, 4.294, 20.879], [6.534, 1.891, 22.89], [6.534, 9.582, 22.836], [4.784, 8.289, 22.463], [0.294, 9.594, 16.95], [8.283, 1.572, 21.073], [3.033, 0.456, 21.365], [6.731, 6.849, 17.8], [1.283, 6.821, 21.072], [1.284, 9.235, 18.685], [10.032, 5.707, 21.365], [4.784, 3.04, 22.463], [4.011, 5.809, 14.7], [2.152, 5.294, 17.029], [6.799, 8.494, 12.655], [8.514, 8.058, 17.575], [10.152, 1.651, 13.929], [4.499, 0.158, 14.658], [2.438, 2.028, 15.324], [2.748, 6.838, 17.863], [8.206, 4.652, 14.206], [8.186, 5.345, 17.09], [2.796, 4.84, 15.424], [1.71, 4.237, 12.021], [0.663, 0.636, 12.938], [3.092, 0.808, 14.364], [3.158, 1.512, 17.875], [1.806, 1.344, 16.803], [5.978, 1.062, 14.886], [10.202, 2.728, 19.216], [6.367, 6.914, 13.346], [8.181, 5.91, 15.331], [10.034, 3.262, 13.076], [4.74, 9.213, 14.422]]}, "run_times": ["melt and quench of 2 cells with the learned potential PET-MAD, 64 runs (166 atoms): 2,776 to 7,722 s each on 4 vCPUs (AMD EPYC, Intel Xeon).", "r²SCAN relaxation, 128 runs (166 atoms): 108 to 814 s each on 16 vCPUs (AMD EPYC, Intel Xeon).", "HSE06 single point, 4 runs (166 atoms): 473 to 689 s each on 16 vCPUs (AMD EPYC)."]}